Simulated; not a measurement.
{"formula": "K3GdAs2S8", "space_group": "C2/c", "property": "Bader charges", "method": {"name": "r²SCAN+rVV10, with Bader's analysis of the density", "program": "our DFT code", "known_error": "In our tests on over 100 crystals, our DFT code's and VASP's mean charges of an element differed by 0.01 e in the median, and by about 0.3 e at most, in perchlorates, where our DFT code's match a calculation with all the electrons."}, "notes": ["Sites are numbered by element in the order of the structure's list, and are given only where an element's atoms differ by 0.05 e or more.", "A Bader charge is not an oxidation state: in a salt it's usually smaller, and in an alloy it also counts how the atoms share the space.", "Our own script averages the atoms' charges, and gives any maximum of the density on a bond between two like atoms of a non-metal or metalloid to those atoms.", "The remaining notes are on the crystal's structure and ground state.", "The gap in r²SCAN+rVV10 is typically 20 to 30% too narrow, by our tests.", "r²SCAN+rVV10 can choose the wrong magnetic order, or give one to a crystal that really has none."], "caution": "The crystal's structure or ground state is in some doubt; see the notes after the results.", "structure": {"cell": {"a": 10.342, "b": 18.553, "c": 8.749, "beta": 116.55}, "sites": [["K", "4a", 0, 0, 0], ["K", "4e", 0, 0.2359, 0.25], ["K", "4e", 0, 0.4947, 0.25], ["Gd", "4e", 0, 0.7435, 0.25], ["As", "8f", 0.2192, 0.3782, 0.1032], ["S", "8f", 0.0122, 0.3568, 0.5186], ["S", "8f", 0.1817, 0.1758, 0.65], ["S", "8f", 0.2002, 0.172, 0.0627], ["S", "8f", 0.246, 0.0084, 0.8728]], "relaxed_in": "r²SCAN+rVV10", "starting_structure": "a measured one from the Crystallography Open Database"}, "values": {"mean_charges_e": {"K": 0.84, "Gd": 1.95, "As": 1.21, "S": -0.86}, "charges_of_unlike_sites_e": {"S1": -0.86, "S2": -0.89, "S3": -0.88, "S4": -0.82}, "mean_basin_volumes_Å3": {"K": 21.5, "Gd": 16.7, "As": 13.9, "S": 32.5}}, "ground_state": {"method": "r²SCAN+rVV10", "program": "our DFT code", "energy_above_hull_meV_per_atom": 0, "magnetic_order": "ferromagnetic", "kind_of_order_is_decided_in_this_method": false}, "notes_on_the_results": {"notes": ["The remaining notes are on the crystal's structure and ground state.", "The magnetic order is undecided, since the lowest states are too close to rank with confidence."]}, "run_times": {"this_property": ["Our DFT code, r²SCAN+rVV10 single point with Bader charges (28 atoms, 48 k-points, spin-polarised): 2.2 min on 16 vCPUs (AMD EPYC)."]}}